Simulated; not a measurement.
{"formula": "Sr2TmRuO6", "space_group": "P2_1/c", "property": "phonon spectrum", "method": {"name": "harmonic phonons by finite displacements in r²SCAN", "program": "Our DFT code for the forces and phonopy 4.13 for the interpolation, with our own scripts for the force constants and sums", "known_error": "In our tests of r²SCAN on magnetic insulators, mostly with a U, the highest optical frequency at Γ, without any longitudinal shift, was typically 1% from the measured one and at worst 35% (17 crystals), and the entropy, which lacks the spins' part, up to 22% too low (4)."}, "notes": ["The force constants are from frozen waves at 8 distinct wavevectors, on a superlattice that is at least 11 Å across.", "The LO–TO splitting is from Born charges and ε∞ found by perturbation theory in our DFT code with PBEsol+U, on the crystal as relaxed in PBEsol+U, with a U of 3.5 eV on Ru, so the longitudinal modes and the highest frequency are less sure than the rest.", "The sums over the modes are given whether or not the crystal survives to each temperature, and leave out anharmonicity, thermal expansion and the spins' part.", "The sums also lack the part of the 4f electrons that are held in the core.", "An instability between the calculated wavevectors could be missed, as could a weak one to a uniform strain.", "The Debye temperature is that of a Debye spectrum with the same mean frequency, and can lie far from the usual one, which rests on the sound waves.", "The dispersion's lines are in the reciprocal axes of the conventional cell, and run from Γ up to the wave that doubles the primitive cell. A point with * is interpolated, which is least sure for the lowest branches, and can make a real mode imaginary. At ζ = 0 the longitudinal modes have their shift for that direction.", "Wavevectors q are in the reciprocal axes of the conventional cell.", "Our tests of these vibrations against measurement had no crystal with a partly filled 4f shell in the core.", "The remaining notes are on the crystal's structure and ground state.", "Tm is calculated as trivalent, with its 4f electrons held in the core, so their moment and levels are left out. Its PAW file is pslibrary's, regenerated with an added f projector that was set by agreement with VASP.", "Tm's empty 4f level may really lie below the conduction band, and narrow the gap.", "r²SCAN can choose the wrong magnetic order, or give one to a crystal that really has none."], "caution": "The crystal's structure or ground state is in some doubt; see the notes after the results.", "values": {"has_imaginary_modes": false, "highest_frequency_cm-1": 775, "optical_frequencies_at_gamma_cm-1": [85, 89, 90, 103, 109, 111, 118, 122, 124, 126, 131, 132, 132, 139, 143, 145, 158, 165, 190, 196, 200, 204, 205, 214, 222, 236, 266, 269, 271, 277, 290, 309, 326, 332, 349, 352, 359, 366, 381, 387, 396, 396, 404, 429, 431, 535, 539, 547, 548, 552, 563, 578, 581, 586, 708, 748, 775], "frequencies_at_zone_boundary_cm-1": {"q = (0, 0, 1/2)": [59, 59, 60, 60, 109, 109, 110, 110, 113, 113, 118, 118, 125, 125, 140, 140, 151, 151, 159, 159, 169, 169, 201, 201, 209, 209, 216, 216, 240, 240, 274, 274, 286, 286, 316, 316, 343, 343, 359, 359, 384, 384, 401, 401, 414, 414, 429, 429, 537, 537, 552, 552, 573, 573, 581, 581, 714, 714, 764, 764], "q = (1/2, 0, 0)": [64, 76, 79, 89, 93, 96, 99, 104, 105, 110, 115, 123, 137, 151, 151, 153, 163, 167, 170, 176, 182, 183, 186, 190, 200, 208, 209, 212, 242, 244, 251, 252, 308, 308, 327, 336, 348, 348, 362, 369, 371, 374, 378, 379, 426, 429, 443, 446, 562, 563, 565, 566, 572, 572, 574, 575, 738, 740, 757, 758], "q = (1/2, 1/2, 1/2)": [70, 70, 87, 87, 89, 89, 105, 105, 106, 106, 120, 120, 125, 125, 131, 131, 132, 132, 182, 182, 194, 194, 204, 204, 215, 215, 222, 222, 264, 264, 279, 279, 294, 294, 325, 325, 327, 327, 353, 353, 379, 379, 391, 391, 430, 430, 432, 432, 542, 542, 546, 546, 562, 562, 589, 589, 710, 710, 752, 752], "q = (0, 1/2, 1/2)": [71, 71, 87, 87, 92, 92, 102, 102, 104, 104, 123, 123, 146, 146, 168, 168, 170, 170, 180, 180, 184, 184, 188, 188, 198, 198, 208, 208, 240, 240, 272, 272, 302, 302, 324, 324, 355, 355, 371, 371, 375, 375, 386, 386, 416, 416, 432, 432, 569, 569, 569, 569, 571, 571, 574, 574, 738, 738, 758, 758], "q = (1/2, 0, 1/2)": [76, 76, 78, 78, 96, 96, 99, 99, 110, 110, 122, 122, 129, 129, 149, 149, 162, 162, 174, 174, 178, 178, 183, 183, 209, 209, 214, 214, 243, 243, 271, 271, 291, 291, 335, 335, 355, 355, 358, 358, 364, 364, 381, 381, 432, 432, 442, 442, 549, 549, 562, 562, 567, 567, 583, 583, 733, 733, 755, 755], "q = (0, 1/2, 0)": [79, 79, 85, 85, 94, 94, 101, 101, 105, 105, 121, 121, 129, 129, 161, 161, 163, 163, 178, 178, 180, 180, 188, 188, 207, 207, 221, 221, 239, 239, 280, 280, 308, 308, 317, 317, 339, 339, 372, 372, 378, 378, 386, 386, 416, 416, 433, 433, 548, 548, 569, 569, 573, 573, 580, 580, 732, 732, 754, 754], "q = (1/2, 1/2, 0)": [80, 80, 84, 84, 96, 96, 99, 99, 104, 104, 113, 113, 129, 129, 132, 132, 176, 176, 179, 179, 187, 187, 191, 191, 212, 212, 220, 220, 251, 251, 290, 290, 305, 305, 322, 322, 333, 333, 364, 364, 368, 368, 384, 384, 426, 426, 439, 439, 547, 547, 555, 555, 578, 578, 580, 580, 730, 730, 743, 743]}, "dispersion_cm-1": {"(ζ, 0, 0)": {"ζ = 0": [0, 0, 0, 85, 89, 91, 103, 109, 111, 118, 122, 124, 126, 131, 131, 135, 139, 143, 149, 158, 165, 190, 200, 200, 205, 214, 222, 236, 247, 266, 269, 271, 279, 291, 309, 326, 332, 349, 352, 362, 380, 387, 396, 396, 404, 418, 429, 431, 535, 539, 547, 550, 563, 578, 581, 586, 702, 708, 748, 775], "ζ = 1/4*": [49, 59, 80, 83, 93, 98, 100, 103, 114, 116, 122, 124, 130, 134, 136, 145, 147, 152, 160, 164, 167, 184, 189, 198, 205, 208, 219, 234, 243, 248, 260, 272, 292, 302, 320, 324, 346, 347, 357, 360, 376, 376, 385, 390, 416, 432, 432, 439, 544, 545, 558, 560, 568, 578, 578, 585, 715, 724, 750, 773], "ζ = 1/2": [64, 76, 79, 89, 93, 96, 99, 104, 105, 110, 115, 123, 137, 151, 151, 153, 163, 167, 170, 176, 182, 183, 186, 190, 200, 208, 209, 212, 242, 244, 251, 252, 308, 308, 327, 336, 348, 348, 362, 369, 371, 374, 378, 379, 426, 429, 443, 446, 562, 563, 565, 566, 572, 572, 574, 575, 738, 740, 757, 758]}, "(0, ζ, 0)": {"ζ = 0": [0, 0, 0, 85, 89, 90, 104, 109, 111, 118, 124, 125, 126, 131, 131, 132, 143, 145, 145, 158, 165, 196, 200, 200, 204, 214, 222, 236, 244, 267, 269, 271, 277, 290, 312, 326, 332, 352, 359, 366, 381, 387, 389, 396, 402, 404, 429, 432, 535, 547, 547, 552, 563, 578, 581, 586, 699, 708, 748, 775], "ζ = 1/4*": [46, 52, 76, 87, 91, 96, 102, 103, 111, 117, 122, 125, 128, 130, 132, 139, 152, 156, 161, 168, 171, 193, 195, 198, 205, 206, 221, 234, 239, 254, 273, 283, 287, 302, 312, 323, 330, 352, 363, 369, 373, 386, 391, 399, 401, 409, 432, 433, 546, 550, 553, 560, 560, 578, 582, 586, 710, 721, 745, 774], "ζ = 1/2": [79, 79, 85, 85, 94, 94, 101, 101, 105, 105, 121, 121, 129, 129, 161, 161, 163, 163, 178, 178, 180, 180, 188, 188, 207, 207, 221, 221, 239, 239, 280, 280, 308, 308, 317, 317, 339, 339, 372, 372, 378, 378, 386, 386, 416, 416, 433, 433, 548, 548, 569, 569, 573, 573, 580, 580, 732, 732, 754, 754]}, "(0, 0, ζ)": {"ζ = 0": [0, 0, 0, 85, 89, 90, 103, 109, 111, 119, 122, 124, 126, 131, 131, 139, 141, 143, 145, 158, 165, 190, 197, 203, 205, 214, 222, 236, 248, 266, 269, 271, 277, 291, 309, 326, 332, 349, 352, 366, 380, 387, 396, 396, 404, 408, 429, 431, 535, 539, 547, 552, 563, 578, 581, 586, 697, 708, 748, 775], "ζ = 1/4*": [32, 33, 66, 77, 79, 100, 103, 109, 112, 119, 121, 123, 128, 134, 138, 142, 144, 146, 147, 157, 164, 191, 192, 201, 205, 213, 218, 232, 240, 255, 269, 277, 279, 290, 311, 322, 336, 347, 354, 364, 381, 386, 398, 401, 403, 416, 425, 433, 536, 538, 549, 552, 565, 579, 579, 584, 704, 713, 752, 774], "ζ = 1/2": [59, 59, 60, 60, 109, 109, 110, 110, 113, 113, 118, 118, 125, 125, 140, 140, 151, 151, 159, 159, 169, 169, 201, 201, 209, 209, 216, 216, 240, 240, 274, 274, 286, 286, 316, 316, 343, 343, 359, 359, 384, 384, 401, 401, 414, 414, 429, 429, 537, 537, 552, 552, 573, 573, 581, 581, 714, 714, 764, 764]}}, "density_of_states": {"bin_width_cm-1": 40, "percent_of_modes": [0, 4, 14, 11, 11, 7, 5, 5, 7, 9, 6, 1, 0, 6, 8, 0, 0, 1, 5, 1]}, "mean_frequency_cm-1": 306, "mean_frequency_by_element_cm-1": {"Sr": 126, "Tm": 151, "Ru": 274, "O": 398}, "debye_temperature_of_the_mean_frequency_K": 587, "widest_gap_cm-1": 106, "branch_groups": [{"branches": 48, "range_cm-1": [0, 446], "kinetic_energy_percent": {"O": 51, "Sr": 25, "Tm": 12, "Ru": 11}}, {"branches": 8, "range_cm-1": [535, 591], "kinetic_energy_percent": {"O": 95}}, {"branches": 4, "range_cm-1": [697, 775], "kinetic_energy_percent": {"O": 96}}], "zero_point_energy_meV_per_atom": 57.0, "vibrational_free_energy_meV_per_atom": {"50 K": 57, "100 K": 55, "200 K": 43, "298 K": 23, "600 K": -76, "1000 K": -264}, "vibrational_entropy_J_per_K_mol_atoms": {"50 K": 1.7, "100 K": 6.5, "200 K": 15.8, "298 K": 23.2, "600 K": 38.7, "1000 K": 51.0}, "isochoric_heat_capacity_J_per_K_mol_atoms": {"50 K": 4.1, "100 K": 9.9, "200 K": 16.9, "298 K": 20.2, "600 K": 23.5, "1000 K": 24.4}, "isochoric_specific_heat_at_298_K_J_per_g_K": 0.374, "mean_on_site_force_constant_N_per_m": {"Sr": 97, "Tm": 277, "Ru": 570, "O": 180}, "rms_displacement_along_one_axis_at_298_K_Å": {"Sr": 0.087, "Tm": 0.059, "Ru": 0.052, "O": 0.089}, "rms_displacement_along_one_axis_at_0_K_Å": {"Sr": 0.042, "Tm": 0.028, "Ru": 0.029, "O": 0.059}, "rms_displacement_by_axis_at_298_K_Å": {"Sr": {"a": 0.085, "b": 0.09, "c": 0.086}, "Tm": {"a": 0.059, "b": 0.059, "c": 0.06}, "Ru": {"a": 0.052, "b": 0.052, "c": 0.053}, "O": {"a": 0.086, "b": 0.091, "c": 0.088}}}, "structure": {"cell": {"a": 5.738, "b": 5.754, "c": 9.916, "beta": 125.09}, "sites": [["Sr", "4e", 0.2568, 0.0283, 0.7508], ["Tm", "2a", 0, 0, 0], ["Ru", "2d", 0.5, 0, 0.5], ["O", "4e", 0.1979, 0.0135, 0.2642], ["O", "4e", 0.2677, 0.7055, 0.0346], ["O", "4e", 0.3321, 0.2313, 0.0355]], "relaxed_in": "r²SCAN", "starting_structure": "a calculated one from the Materials Project"}, "ground_state": {"method": "r²SCAN", "program": "our DFT code", "energy_above_hull_meV_per_atom": 0, "magnetic_order_without_4f_moments": "antiferromagnetic"}, "notes_on_the_results": {"notes": ["The optical frequencies at Γ are without the shift of the longitudinal modes, which takes none above the highest.", "The zone's boundary is listed only where a wave doubles the cell. The softest mode there has 39% of its kinetic energy on Sr, 33% on Tm, 15% on O and 13% on Ru.", "The forces are those of its calculated antiferromagnetic order at 0 K.", "The remaining notes are on the crystal's structure and ground state.", "Without a U, the gap in r²SCAN of a compound with moments on an open d shell can be several times too narrow.", "The ground state leaves out spin–orbit coupling, which is strong on Ru, and can change or remove the moments, and with them the order and any gap."]}, "run_times": {"this_property": ["Our DFT code, r²SCAN single point, 145 runs (spin-polarised): from 19 s (20 atoms, 96 k-points) to 1.8 min (40 atoms, 48 k-points) on 16 vCPUs, summing to 2.3 h.", "Our DFT code, PBEsol+U single point (20 atoms, 36 k-points, spin-polarised): 31 s on 4 vCPUs (AMD EPYC).", "Our DFT code, PBEsol+U single point (20 atoms, 150 k-points, spin-polarised): 33 s on 16 vCPUs (AMD EPYC).", "Our DFT code, PBEsol+U relaxation (20 atoms, 36 k-points, spin-polarised, 8 steps): 73 s on 16 vCPUs (AMD EPYC).", "Our DFT code, PBEsol+U single point with band energies, 2 runs (20 atoms, 150 k-points, spin-polarised): 35 s (bands at 29 k-points) and 46 s (bands at 147 k-points) on 16 vCPUs (AMD EPYC).", "Our DFT code, PBEsol+U DFPT permittivity and Born charges with their ground state (20 atoms, 96 k-points, 384-point k-mesh for the field's response in a reduced basis, spin-polarised): 6.5 min on 32 vCPUs (AMD EPYC).", "phonopy, phonon spectrum and thermal properties from given force constants (20 atoms): 4 s on 4 vCPUs (AMD EPYC).", "phonopy, phonon density of states from given force constants (20 atoms): 2 s on 4 vCPUs (AMD EPYC).", "phonopy, phonon dispersion from given force constants (20 atoms): 1 s on 4 vCPUs (AMD EPYC).", "Together these used 40 vCPU-hours."]}}